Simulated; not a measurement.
{"formula": "RbAgNpSe3", "space_group": "Cmcm", "property": "band gap", "method": {"name": "HSE06, without phonons or spin–orbit coupling", "program": "dft", "known_error": "We have no test on such magnets, and in our tests on four magnetic dioxides of actinides HSE06 missed the measured gap by 0.3 eV on average."}, "notes": ["Whether the gap is direct is judged in the zone of the magnetic cell, which is twice as large as the crystal's primitive cell and folds its bands.", "HSE06 with spin–orbit coupling isn't set up here for magnets.", "Spin–orbit coupling, which is left out, splits a partly filled f shell, and may change this gap markedly.", "The remaining notes are on the crystal's structure and ground state.", "A partly filled 5f shell has several states in r²SCAN, and a calculation can end in one that is up to 0.1 eV per atom above the lowest, with another gap and another ranking of the magnetic orders.", "The ground state's moments on neptunium are the spins alone, without the orbital moments that spin–orbit coupling brings. The real moments on neptunium, and their order, may be quite different, or they may vanish.", "r²SCAN puts the filled 5f levels of neptunium too high and the empty ones too low, so the real gap may be much wider than r²SCAN's.", "r²SCAN+rVV10 can choose the wrong magnetic order, or give one to a crystal that really has none."], "caution": "The crystal's structure or ground state is in some doubt; see the notes after the results.", "values": {"band_gap_eV": 1.65, "gap_type": "indirect", "least_direct_gap_eV": 1.69, "band_gap_with_spin_orbit_eV": null}, "structure": {"cell": {"a": 4.228, "b": 14.816, "c": 10.81}, "sites": [["Rb", "4c", 0, 0.2538, 0.25], ["Ag", "4c", 0, 0.5421, 0.25], ["Np", "4a", 0, 0, 0], ["Se", "4c", 0, 0.9354, 0.25], ["Se", "8f", 0, 0.3731, 0.5411]], "relaxed_in": "r²SCAN+rVV10", "starting_structure": "a calculated one from the Open Quantum Materials Database"}, "ground_state": {"method": "r²SCAN+rVV10", "program": "dft", "energy_above_hull_meV_per_atom": 0, "band_gap_eV": 0.82, "magnetic_order": "antiferromagnetic", "kind_of_order_is_decided_in_this_method": false}, "notes_on_the_results": {"notes": ["The remaining notes are on the crystal's structure and ground state.", "The magnetic order is undecided, since the lowest states are too close to rank with confidence."]}, "run_times": {"this_property": ["HSE06 single point with band energies, with its SCF unconverged, 2 runs (24 atoms, 12 k-points, bands at 6 k-points, spin-polarised): 5.9 to 10 min each on 32 vCPUs (Intel Xeon).", "PBEsol+U single point, 2 runs (24 atoms, 6 k-points, spin-polarised): 60 s to 2.6 min each on 4 vCPUs (Intel Xeon).", "PBEsol+U single point (24 atoms, 6 k-points, spin-polarised): 3.0 min on 16 vCPUs (Intel Xeon).", "PBEsol+U search for the lowest filling of the orbitals (24 atoms, 6 k-points, spin-polarised, light settings): 21 min on 4 vCPUs (Intel Xeon).", "HSE06 single point with band energies (24 atoms, 12 k-points, bands at 6 k-points, spin-polarised): 54 min on 32 vCPUs (Intel Xeon).", "Together these used 40 vCPU-hours."]}}